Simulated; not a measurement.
{"formula": "La5Se6", "space_group": "C2/m", "property": "optical response and colour of a metal", "method": {"name": "r²SCAN+rVV10", "program": "dft", "known_error": "In our tests on 21 metals, its reflectance near 633 nm missed the measured one by 4 percentage points in the median, but by 19 to 28 in copper, TiN and AuAl₂, and in an earlier test by 38 in VN."}, "notes": ["The spectrum is that of independent particles, without local fields or spin–orbit coupling. The free electrons' damping isn't calculated, but taken as 0.1 eV. The transitions between bands are smeared by 0.1 eV, and their lifetimes, which would smooth peaks and dips, are left out.", "A reflectance is a flat surface's at normal incidence, and the colour is that of its mirror reflection in daylight. They and ε are means over polarisations. The film is free-standing and has that mean ε, and the sunlight is AM1.5G. The sphere is far smaller than the wavelength, and a value for a range is a mean over photon energy. The dip is the lowest clear local minimum from 390 to 750 nm, and its place is only rough.", "r²SCAN+rVV10 misplaces the f levels of La, so the transitions from or to them are unreliable.", "The lowest plasmon is taken as the first energy at which ε₁ rises through zero with an ε₂ under 2, or under 5 if that zero is sharp. The strongest peak of energy loss can lie far higher."], "values": {"unscreened_plasma_energy_of_free_electrons_eV": 3.54, "least_unscreened_plasma_energy_over_polarisations_eV": 3.18, "polarisation_of_plasmon_and_onset": "in the direction in which the crystal conducts best", "lowest_plasmon_eV": 1.56, "interband_onset_eV": null, "width_of_clear_window_above_plasmon_eV": 0.13, "reflectance_percent": {"450 nm": 14, "550 nm": 17, "633 nm": 11, "650 nm": 10}, "permittivity_at_633_nm": {"ε1": 3.2, "ε2": 1.8}, "dip_in_reflectance": {"wavelength_nm": 700, "reflectance_percent": 8}, "interband_ε2": {"0.5 eV": 7.2, "0.75 eV": 13, "1 eV": 4.1, "1.25 eV": 1.9, "1.5 eV": 1.3, "2 eV": 1.7, "3 eV": 2.0, "5 eV": 6.9}, "colour_CIELAB": {"L*": 46, "a*": -6, "b*": 3, "C*": 7}, "sunlight_absorbed_by_an_opaque_piece_percent": 64, "daylight_through_a_10_nm_film_percent": 75, "width_of_hyperbolic_range_eV": 0.0, "absorption_of_a_small_sphere_in_water_um2_per_um3": {"400 to 700 nm": 9.0, "700 to 1350 nm": 25}, "mean_interband_ε2_from_800_to_2500_nm": 6.2}, "structure": {"cell": {"a": 7.44, "b": 12.847, "c": 7.406, "beta": 109.41}, "sites": [["La", "2a", 0, 0, 0], ["La", "4g", 0, 0.3366, 0], ["La", "4h", 0, 0.1662, 0.5], ["Se", "4i", 0.2503, 0, 0.7452], ["Se", "8j", 0.25, 0.1664, 0.2498]], "relaxed_in": "r²SCAN+rVV10", "starting_structure": "a calculated one from the Alexandria database"}, "ground_state": {"method": "r²SCAN+rVV10", "program": "dft", "energy_above_hull_meV_per_atom": 38, "magnetic_order": "none"}, "notes_on_the_results": {"notes": ["The free electrons' plasma energy is 3.54 eV (3.9 at 34° from c, 3.5 along b and 3.2 at 15° from a). The plasmon is given for light polarised in the direction in which the crystal conducts best. With the transitions between bands, the lowest plasmon lies at 1.56 eV, where that polarisation's ε₁ rises through zero and ε₂, with the free electrons' part, is 1.2.", "Up to 8 eV, the mean ε₂ of the transitions between bands has local peaks of 17 at 0.7 eV, 3.0 at 2.3 eV and 8.1 at 5.8 eV. For light polarised in the direction in which the crystal conducts best, the ε₂ of the transitions between bands is already over 1 at 0.3 eV, the lowest energy that is looked at, so no onset is given. But it falls under 1 higher up. Counting only energies below 5 eV, it stays there longest from 1.23 eV, and that stretch ends at 1.68 eV. It stays under 1 from the plasmon up to 1.68 eV, which is a clear window of 0.13 eV.", "Between 0.5 and 5 eV, a small sphere of it in water absorbs with its most prominent peak at 1.32 eV, where its cross-section for each volume is 68 μm² per μm³ and ε is −3.3 + 1.6i. The sphere's plasmon needs ε₁ near −3.5 and a small ε₂."]}, "run_times": {"this_property": ["r²SCAN+rVV10 single point with independent-particle optics (11 atoms, 192 k-points, 227 bands, k·p interpolation between the k-points): 1.7 min on 16 vCPUs (AMD EPYC)."]}}